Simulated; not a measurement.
{"formula": "InAlF4", "space_group": "C2/m", "property": "effective masses", "method": {"name": "r²SCAN+rVV10 without spin–orbit coupling or phonons, as the bare bands' conductivity masses, averaged over each edge's carriers at 300 K", "program": "The DFT code and BoltzTraP2 26.3.1", "known_error": "In our tests against HSE06 with spin–orbit coupling, r²SCAN's mean masses were 8% off for the electrons of 12 semiconductors and 13% off for the holes of nine, which were mostly too light."}, "notes": ["The layers lie in the ab plane.", "A carrier's mass is the harmonic mean over directions.", "The distance to the next band is the least at one k-point, among the states within 0.1 eV of the edge.", "Spin–orbit coupling on its heavy atoms can change the masses markedly.", "Coordinates of k are in the reciprocal axes of the conventional cell.", "The remaining notes are on the crystal's structure and ground state.", "The gap of a halide in r²SCAN+rVV10 is typically 25 to 35% too narrow, by our tests."], "caution": "Some of these results are doubtful; see the notes after them.", "structure": {"cell": {"a": 12.509, "b": 5.609, "c": 5.154, "beta": 97.31}, "sites": [["In", "4i", 0.2346, 0, 0.6956], ["Al", "4g", 0, 0.2503, 0], ["F", "4i", 0.0127, 0, 0.2327], ["F", "4i", 0.4836, 0, 0.7671], ["F", "8j", 0.1413, 0.2505, 0.9923]], "relaxed_in": "r²SCAN+rVV10", "starting_structure": "a calculated one from the Alexandria database"}, "values": {"electron_mass_mₑ": 0.68, "electron_masses_by_direction_mₑ": {"along b": 0.43, "at 21° from c": 0.85, "at 5° from [101]": 1.1}, "electron_mass_within_layers_mₑ": 0.6, "electron_density_of_states_mass_mₑ": 1.1, "effective_density_of_conduction_states_at_300_K_per_cm3": 3e+19, "conduction_bottom_at": "near k = (0.98, 0.09, 0)", "distance_to_the_next_conduction_band_eV": 0.06, "hole_mass_mₑ": 0.55, "hole_masses_by_direction_mₑ": {"along b": 0.22, "along c": 1.0, "normal to the bc plane": 43}, "hole_mass_within_layers_mₑ": 0.45, "hole_density_of_states_mass_mₑ": 2.0, "effective_density_of_valence_states_at_300_K_per_cm3": 6.9e+19, "valence_top_at": "zone-boundary point k = (1, 0, 0)", "distance_to_the_next_valence_band_eV": 2.99}, "ground_state": {"method": "r²SCAN+rVV10", "program": "dft", "energy_above_hull_meV_per_atom": 76, "magnetic_order": "none"}, "notes_on_the_results": {"notes": ["HSE06 puts the conduction bottom at Γ, so the electrons' masses may differ from these.", "The remaining notes are on the crystal's structure and ground state.", "The crystal's relaxation began in space group P-1 with 12 atoms in the primitive cell, and ended within 0.03 Å of the higher symmetry of space group C2/m.", "Another structure of this formula, one built by analogy with a form of TlAlF₄, in space group C2/c, lies 53 meV per atom below the crystal."]}, "run_times": {"this_property": ["r²SCAN+rVV10 single point with band energies, 5 runs (12 atoms, 60 k-points): from 8 s (bands at 263 k-points) to 13 s (bands at 320 k-points) on 16 vCPUs, summing to 52 s.", "r²SCAN+rVV10 single point with band energies (12 atoms, 60 k-points, bands at 2 k-points): 10 s on 4 vCPUs (AMD EPYC).", "BoltzTraP2, band interpolation and Boltzmann transport (12 atoms, 3 bands, 656 irreducible k-points): 10 s on 4 vCPUs (Intel Xeon).", "Together these used 15 vCPU-minutes."]}}